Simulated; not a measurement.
{"film": "amorphous SnO₂", "atoms_in_a_cell": {"Sn": 52, "O": 104}, "method": "Plane-wave PAW calculations in our DFT code, on periodic amorphous cells of 52 to 72 metal atoms, which a learned potential quenched and r²SCAN relaxed. The other methods are single points there, and the nuclei are at rest. DD-PBE0 has 1/ε∞ of exact exchange, and HISS is a double range-separated hybrid. DD-RSH-CAM has Thomas and Fermi's range here, counting any filled outer d shells, which isn't fitted to ε(q) as the published method's is. In the gaps that share is 0.259 and that range 1.27 Å⁻¹, while for ε∞ DD-PBE0's share is 1.11 over r²SCAN's ε∞ of the cell. The structures are from the one k-point (¼, ¼, ¼), and the levels and masses from a 2×2×2 mesh that includes Γ. Permittivities are by perturbation theory, with the field on a shifted 2×2×2 mesh in r²SCAN, and at that one k-point in DD-PBE0, which lowered a hybrid's ε∞ by 1% in a cell of InGaZnO₄. The middle of the smooth cutoff is at 540 eV, or 510 in the hybrids and 570 in TASK, and the ageing's trials were at 330.", "film's_making": "The film is modelled by 6 cubic and periodic cells of 156 atoms, with no surface and no hydrogen of their own. They're fully oxidised (Sn at +4), so no cation dopes them, and they have no carriers. A learned potential cooled each from a melt, at 30 K/ps from 1,900 to 700 K, at no pressure. r²SCAN relaxed the cells to zero pressure, though a cube keeps a shear stress, mostly of 1 to 2 GPa, and aged them: it put a vacancy (neutral, and +2) or a proton at each O, or a hydride beside each metal atom, relaxed, undid that and relaxed again, and kept forms that were over 0.04 eV lower with no O–O or metal–metal bond. A wider search can still find lower ones. A sputtered or ALD film isn't made so, and its structure may differ.", "definitions": "The gap is from the highest filled level to the lowest empty one. The former is a localised tail state, so it isn't a Tauc gap. An edge's zero is the electrostatic potential within 0.5 Å of the O nuclei, less the free atom's, as a mean. It depends on the PAW datasets, so only changes between films in one method mean anything. Those aren't band offsets, since the zero moves with O's neighbours, as a core level does. The mass is the mean of three at the conduction band's minimum, with no carriers. The ions' part is harmonic and at fixed strain, and one soft mode can raise it greatly, so a film's is its cells' median. A metal atom is bonded to each O within 2.6 Å for Sn. The number of atoms that a state is spread over is the inverse of the sum of their shares' squares. Bragg strength is the mean of the three largest |⟨exp(ik·r)⟩|², and crystal-like atoms are counted by Steinhardt's q₆, each for the more ordered of the cations and the anions. A cell that passed 0.35 or 25% was dropped.", "known_errors": "The following tests are of the same methods in amorphous In–Ga–Zn oxides, and not in this film. In one cell of InGaZnO₄, Γ alone gave gaps within 0.05 eV (1.1%) of this mesh's in r²SCAN, TASK, HSE06, PBE0, DD-RSH-CAM and G₀W₀, and finer meshes raised r²SCAN's ε∞ by 0.4%. G₀W₀'s gap there, at Γ, was 21% wider from HSE06 than from r²SCAN. Before any ageing, eight cells of InGaZnO₄ that were three times as large had mean gaps at Γ 11 ± 4% narrower in r²SCAN and 7 ± 2% in HSE06 than eight of 168 atoms (with standard errors). So the gap isn't converged in size, probably since a larger cell holds a deeper tail state. In r²SCAN those cells were 1.3 ± 0.8% denser, and their mean bonds 0.1 to 0.2% longer. For ten cells drawn at random across the films, r²SCAN in VASP (at 600 eV, with its own PAW datasets) gave gaps at Γ 1.2 to 2.7% narrower than our DFT code's, and pressures of 0.8 to 1.1 GPa, which our DFT code's stiffnesses turn into 0.8 to 1.2% more volume. With harder datasets, at 750 eV and Γ alone, one of them had −0.6 GPa.", "lab_check": "Measured amorphous oxides with Sn, Si or Mg were compared with the nearest of our films, or with a mean of two. Films with W, Al, Hf or any other added cation weren't checked, nor were any masses, edges or permittivities. Four densities, of In–Si and In–Sn oxides, were 7.2% off in r²SCAN (root mean square), and their changes by 60% of the measured ones, which misses our bars of 5 and 50%. In–Si's three were 5 to 9% too high and In–Sn's 4% too low, but they were measured in different ways. With no bar set, ours were 16 and 21% denser than an ALD Sn–Zn oxide and SnO₂ from solution. The peaks of nine In–O, Sn–O and Zn–O bond lengths were 0.8% off (root mean square), within our bar of 2%. Against six measured gaps of oxides with Sn or Mg, HSE06's were 17 to 45% too narrow (31% on average), which misses our bar of 15%, r²SCAN's 63% and TASK's 36%, while DD-RSH-CAM's were on average 18% too wide. HISS's and DD-PBE0's were 12 and 15% off, either way (root mean squares). No method gave the changes from film to film better than guessing none, though the papers' ways of reading a gap differ by about as much as their films do. A measured gap is an extrapolated onset, which leaves out the tail states that set these.", "cell": 2, "structure_in_r²SCAN": {"cube's_side_Å": 12.6305, "positions_Å": ["Sn 0.604 11.655 5.987", "Sn 8.300 1.812 3.569", "Sn 6.642 4.320 2.647", "Sn 6.089 10.976 2.410", "Sn 3.261 5.532 3.017", "Sn 2.373 12.291 12.611", "Sn 12.483 1.885 7.273", "Sn 5.789 1.035 0.886", "Sn 3.160 0.720 3.340", "Sn 10.764 7.457 2.071", "Sn 5.911 1.476 5.688", "Sn 3.664 11.557 6.334", "Sn 1.465 7.300 10.426", "Sn 6.253 1.220 9.707", "Sn 0.249 1.533 10.939", "Sn 5.745 6.560 4.847", "Sn 10.058 4.547 6.748", "Sn 9.469 2.623 11.391", "Sn 6.406 4.325 7.981", "Sn 12.008 9.007 8.107", "Sn 0.833 4.817 5.513", "Sn 2.959 3.942 9.883", "Sn 1.731 8.309 5.577", "Sn 11.365 0.261 3.833", "Sn 6.098 3.683 11.788", "Sn 4.408 6.468 0.160", "Sn 8.767 1.625 7.390", "Sn 8.592 5.904 0.138", "Sn 9.018 11.992 0.819", "Sn 3.809 9.307 8.593", "Sn 3.220 2.754 6.526", "Sn 1.097 7.752 0.884", "Sn 8.856 7.236 8.323", "Sn 10.288 4.395 3.264", "Sn 6.343 10.128 5.561", "Sn 3.730 8.677 2.745", "Sn 12.137 10.493 11.531", "Sn 6.202 7.147 10.195", "Sn 2.721 2.892 0.316", "Sn 3.710 6.139 7.703", "Sn 9.021 8.946 11.500", "Sn 9.227 10.398 3.487", "Sn 2.795 0.457 8.914", "Sn 0.641 3.069 2.754", "Sn 12.056 4.595 0.126", "Sn 9.687 12.385 9.988", "Sn 1.019 10.453 2.449", "Sn 11.162 6.153 10.135", "Sn 9.705 10.692 6.682", "Sn 5.259 10.118 11.980", "Sn 7.248 10.415 9.256", "Sn 8.870 7.352 4.662", "O 2.618 2.321 2.306", "O 7.646 10.571 7.154", "O 4.998 9.942 3.873", "O 12.130 4.027 4.143", "O 9.234 1.778 9.610", "O 7.752 7.194 11.496", "O 12.270 2.210 9.183", "O 2.228 8.927 9.678", "O 5.048 4.898 3.765", "O 4.702 7.486 8.918", "O 2.946 7.874 7.128", "O 1.948 10.243 6.392", "O 6.561 1.665 11.717", "O 8.488 3.525 2.484", "O 2.562 2.561 8.519", "O 10.289 5.171 11.707", "O 8.060 10.497 1.691", "O 9.247 10.413 9.824", "O 2.353 5.797 9.341", "O 11.711 10.727 6.960", "O 4.745 7.070 1.998", "O 12.623 8.199 6.466", "O 11.540 12.494 10.859", "O 4.780 9.842 6.776", "O 9.653 12.440 7.892", "O 12.490 7.306 9.151", "O 2.429 11.921 2.084", "O 10.363 11.738 2.315", "O 6.529 3.231 9.736", "O 4.410 0.808 9.989", "O 0.572 11.211 0.403", "O 3.836 1.115 0.284", "O 10.533 2.512 7.025", "O 2.748 4.772 6.550", "O 4.091 3.409 11.466", "O 2.416 12.290 4.904", "O 5.315 10.147 9.768", "O 1.340 6.561 4.807", "O 0.371 1.161 3.125", "O 7.371 10.992 4.053", "O 12.302 8.866 2.034", "O 5.444 5.564 11.294", "O 10.040 5.512 8.640", "O 6.484 2.544 3.922", "O 2.468 6.887 12.164", "O 10.182 10.491 12.318", "O 10.012 8.846 7.717", "O 12.099 10.228 9.624", "O 10.608 6.493 3.947", "O 1.149 4.026 1.012", "O 2.034 4.219 3.872", "O 12.246 6.371 1.163", "O 5.852 3.036 1.169", "O 3.500 10.946 11.761", "O 4.536 4.637 8.781", "O 4.007 1.914 4.789", "O 1.698 0.133 10.561", "O 5.481 12.103 5.573", "O 8.136 3.933 11.988", "O 1.126 0.262 7.609", "O 9.197 8.456 2.884", "O 12.021 0.602 5.738", "O 0.173 5.630 11.127", "O 7.431 6.002 3.904", "O 7.267 9.909 11.422", "O 9.396 9.284 5.212", "O 5.066 9.633 1.346", "O 12.560 11.182 3.997", "O 9.915 7.721 10.103", "O 6.780 5.487 0.980", "O 7.985 1.178 5.508", "O 6.815 1.183 7.748", "O 11.376 3.589 1.741", "O 5.046 8.083 11.656", "O 7.284 5.907 8.943", "O 12.039 4.784 6.894", "O 3.937 7.267 4.403", "O 1.166 1.323 0.157", "O 0.274 8.509 11.787", "O 9.903 11.754 4.886", "O 7.372 8.422 9.005", "O 5.542 5.872 6.695", "O 3.690 4.765 1.119", "O 1.210 2.762 6.064", "O 1.589 3.198 11.125", "O 2.319 9.341 1.306", "O 6.168 11.766 0.402", "O 9.249 0.651 11.973", "O 8.984 6.432 6.470", "O 2.198 7.037 2.361", "O 2.133 9.375 3.881", "O 9.351 4.103 4.957", "O 7.777 0.674 1.911", "O 9.653 5.719 1.791", "O 3.809 0.838 7.131", "O 10.232 1.815 3.507", "O 8.214 3.639 7.378", "O 5.296 3.121 6.698", "O 11.407 2.790 11.758", "O 6.927 8.186 5.248", "O 7.507 12.302 9.893", "O 9.773 7.739 0.282", "O 3.289 11.240 8.318", "O 5.086 0.170 2.680"], "greatest_shear_stress_from_being_held_cubic_GPa": 1.4}, "network_in_r²SCAN": {"percent_of_atoms_by_their_number_of_bonds": {"Sn": {"4": 2, "5": 23, "6": 69, "7": 6}, "O": {"2": 11, "3": 89}}, "bonds'_quartiles_Å": {"Sn–O": [2.025, 2.068, 2.122]}, "percent_of_linked_polyhedra_that_share": {"a corner": 72, "an edge": 27, "a face": 0}, "radius_of_a_cell's_widest_void_to_the_nuclei_Å": 2.6, "Bragg_strength": 0.17, "percent_of_crystal-like_atoms": 0, "mean_Bader_charges_e": {"Sn": 2.57, "O": -1.29}}, "edge_states_in_HSE06": {"highest_filled": {"atoms_that_it_is_spread_over": 5, "percent_on": {"Sn": 4, "O": 96}}, "lowest_empty": {"atoms_that_it_is_spread_over": 115, "percent_on": {"Sn": 44, "O": 56}}}, "warnings_on_these_values": ["permittivities: soft_polar_mode", "DD-PBE0's ε∞: coarse_field_mesh"], "values": {"gap, in eV": {"r²SCAN": 0.89, "TASK": 1.63, "HSE06": 1.85, "HISS": 2.8, "DD-PBE0": 2.64, "DD-RSH-CAM": 3.38}, "valence edge against a reference at the O atoms, in eV": {"r²SCAN": -9.96, "TASK": -10.43, "HSE06": -10.69, "HISS": -11.71, "DD-PBE0": -11.16, "DD-RSH-CAM": -11.9}, "conduction edge against a reference at the O atoms, in eV": {"r²SCAN": -9.07, "TASK": -8.8, "HSE06": -8.83, "HISS": -8.91, "DD-PBE0": -8.52, "DD-RSH-CAM": -8.52}, "electron's effective mass, in m₀": {"r²SCAN": 0.233, "TASK": 0.283, "HSE06": 0.246}, "optical permittivity ε∞": {"r²SCAN": 4.28, "DD-PBE0": 3.87}, "ions' part of the static permittivity": {"r²SCAN": 9.3}, "density, in g/cm³": {"r²SCAN": 6.46}, "mean Sn–O bond, in Å": {"r²SCAN": 2.078}, "mean number of bonds of Sn": {"r²SCAN": 5.79}, "mean number of bonds of O": {"r²SCAN": 2.89}}, "ageing_in_r²SCAN": {"trials": 364, "distinct_lower_forms_found,_summed_over_their_rounds": 0, "lower_forms_taken": 0, "each_cell's_fall_in_energy_eV": [0.0], "like_trials_afterwards_at_random_sites": 24, "falls_of_over_0.04_eV_in_those": []}, "note_on_the_runs": "A run of the ageing, or of its test, holds up to about 50 relaxations, of which only the longest gives the steps and atoms below. A figure in a warning there is one run's.", "run_times": ["anneals by molecular dynamics, and relaxations with a learned potential, and not DFT, 3 runs (156 atoms): 68 to 563 s each on one shared H100.", "r²SCAN relaxation of the atoms and the volume, in our DFT code (156 atoms): 55 s on 16 vCPUs (AMD EPYC).", "rough r²SCAN relaxations that age the cell, in our DFT code, 122 runs (155 to 157 atoms): 124 to 1,467 s each on 8 vCPUs (AMD EPYC, Intel Xeon).", "permittivities by perturbation theory, in r²SCAN and then DD-PBE0, in our DFT code (156 atoms): 85 s on one H100.", "single points in r²SCAN, TASK, HSE06, HISS, DD-PBE0, DD-RSH-CAM, with the search for lower states, in our DFT code (156 atoms): 155 s on one H100.", "effective masses by perturbation theory, in r²SCAN, TASK and HSE06, in our DFT code (156 atoms): 20 s on one H100.", "r²SCAN relaxations that test the cell's ageing, in our DFT code (155 atoms): 2,465 s on 16 vCPUs (AMD EPYC)."]}